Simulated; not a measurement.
{"formula": "TiTaSn4", "space_group": "I4/mcm", "property": "optical response and colour of a metal", "method": {"name": "r²SCAN", "program": "dft", "known_error": "In our tests on 21 metals, its reflectance near 633 nm missed the measured one by 4 percentage points in the median, but by 19 to 28 in copper, TiN and AuAl₂, and in an earlier test by 38 in VN."}, "notes": ["The spectrum is that of independent particles, without local fields or spin–orbit coupling. The free electrons' damping isn't calculated, but taken as 0.1 eV. The transitions between bands are smeared by 0.1 eV, and their lifetimes, which would smooth peaks and dips, are left out.", "A reflectance is a flat surface's at normal incidence, and the colour is that of its mirror reflection in daylight. They and ε are means over polarisations. The film is free-standing and has that mean ε, and the sunlight is AM1.5G. The sphere is far smaller than the wavelength, and a value for a range is a mean over photon energy. The dip is the lowest clear local minimum from 390 to 750 nm, and its place is only rough.", "The lowest plasmon is taken as the first energy at which ε₁ rises through zero with an ε₂ under 2, or under 5 if that zero is sharp. The strongest peak of energy loss can lie far higher. Over 8 eV ε₁ often grazes zero, so the plasmon can be many eV wide, and another zero could have counted. Its energy hasn't been tested against measurement.", "The remaining notes are on the crystal's structure and ground state.", "r²SCAN puts grey tin, the reference for Sn, about 0.1 eV per atom too far below white tin, the metal (against the real difference in Mehl et al., arXiv:2010.07168). So a metal's formation energy can be about 0.1 eV too high for each Sn atom, as our fit to measured intermetallics also finds, with a wide scatter. That changes its energy above the hull only where elemental Sn is a competing phase."], "structure": {"cell": {"a": 6.913, "c": 11.322}, "sites": [["Ti", "4c", 0, 0, 0], ["Ta", "4a", 0, 0, 0.25], ["Sn", "16l", 0.1575, 0.6575, 0.1322]], "relaxed_in": "r²SCAN", "starting_structure": "a calculated one from the Alexandria database"}, "values": {"unscreened_plasma_energy_of_free_electrons_eV": 3.64, "least_unscreened_plasma_energy_over_polarisations_eV": 3.3, "polarisation_of_plasmon_and_onset": "along c", "lowest_plasmon_eV": 15.8, "interband_onset_eV": null, "reflectance_percent": {"450 nm": 49, "550 nm": 48, "633 nm": 51, "650 nm": 51}, "permittivity_at_633_nm": {"ε1": 1.9, "ε2": 19}, "dip_in_reflectance": {"wavelength_nm": 410, "reflectance_percent": 46}, "interband_ε2": {"0.5 eV": 45, "0.75 eV": 48, "1 eV": 39, "1.25 eV": 28, "1.5 eV": 24, "2 eV": 18, "3 eV": 16, "5 eV": 12}, "colour_CIELAB": {"L*": 75, "a*": 1, "b*": 0, "C*": 1}, "sunlight_absorbed_by_an_opaque_piece_percent": 44, "daylight_through_a_10_nm_film_percent": 25, "width_of_hyperbolic_range_eV": 0.0, "absorption_of_a_small_sphere_in_water_um2_per_um3": {"400 to 700 nm": 13, "700 to 1350 nm": 5.4}, "mean_interband_ε2_from_800_to_2500_nm": 37}, "ground_state": {"method": "r²SCAN", "program": "dft", "energy_above_hull_meV_per_atom": 77, "magnetic_order": "none"}, "notes_on_the_results": {"notes": ["The free electrons' plasma energy is 3.64 eV (3.3 across c and 4.2 along c). The plasmon is given for light polarised along c, where the crystal conducts best. That polarisation's ε₁ first rises through zero at 1.21 eV, but with an ε₂ of 37 that is too damped to count as a plasmon. The lowest zero that is sharp, or has little loss, is the plasmon at 15.80 eV.", "For light polarised along c, the ε₂ of the transitions between bands is already over 1 at 0.3 eV, the lowest energy that is looked at, so no onset is given. A clear window, in which it stays under 1 just above the plasmon, is looked for only where the plasmon lies under 5 eV.", "At 633 nm, by axis, ε is 3.7 + 17i across c and −1.8 + 23i along c. Depending on the polarisation, it reflects 47% across c and 57% along c, a contrast of 10 points.", "The absorption of a small sphere of it in water has no strong, clear peak between 0.5 and 5 eV, but rises to 41 μm² per μm³ by 5 eV. The sphere's plasmon needs ε₁ near −3.5 and a small ε₂.", "From 1.49 eV to 2.07 eV, ε₁ is negative for one polarisation and positive for another, and that is the widest of several such stretches. But to count as hyperbolic it has to be larger in size than ε₂ in both, and no such range is 0.05 eV wide. Within that stretch it comes nearest at 1.96 eV, where ε is 3.7 + 17i across c and −1.8 + 23i along c."]}, "run_times": {"this_property": ["r²SCAN single point with independent-particle optics (12 atoms, 245 k-points, 180 bands, k·p interpolation between the k-points): 2.6 min on 4 vCPUs (Intel Xeon)."]}}